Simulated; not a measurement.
{"material": "Si₀.₃₁₂₅Ge₀.₆₈₇₅/Si₀.₁₂₅Ge₀.₈₇₅ on Si₀.₁₅₆₂₅Ge₀.₈₄₃₇₅(001)", "family": "junctions of silicon, germanium and tin", "design": {"substrate": "Si0.15625Ge0.84375", "face": "001", "first": "Si0.3125Ge0.6875", "second": "Si0.125Ge0.875"}, "junction": "Si₀.₃₁₂₅Ge₀.₆₈₇₅/Si₀.₁₂₅Ge₀.₈₇₅ on Si₀.₁₅₆₂₅Ge₀.₈₄₃₇₅(001)", "substrate": "Si0.15625Ge0.84375", "face": "001", "method": "VASP. Each layer is strained to the substrate's lattice and relaxed in r²SCAN+rVV10. Its band edges are HSE06's, plus the shift that spin–orbit coupling gives the valence edge in r²SCAN. A superlattice of the two, relaxed in r²SCAN, lines them up. An alloy's conduction edge is the centre of its lowest unfolded valley. Its valence edge comes from the centre of its cell's three top levels, split again by the standard three-band formula, with its parents' calculated splitting under this strain and the cell's own strength of spin–orbit coupling.", "check_against_measurements": {"summary": "Against 19 measured junctions on (001), the barrier for holes missed by 0.10 eV on average, which passed narrowly. Most were measured by only one laboratory each, 17 have pure silicon as one side, and only three differ in tin, by up to 10%. The four barriers for electrons all join silicon to alloys with at most 35% germanium, so those in germanium-rich or tin alloys are unchecked, as are junctions of germanium with its tin alloys, the (110) face and the gaps.", "properties": {"barrier for holes": {"bar": "met", "least_change_taken_as_resolved": "0.2 eV"}, "barrier for electrons": {"bar": "missed, with only four measured junctions against the six needed, though those were 0.05 eV off on average", "least_change_taken_as_resolved": "0.2 eV"}}}, "limits": "The atoms are at rest and the interfaces abrupt. Each layer is taken as coherent and uniform, whether or not it could be grown so. This method's gaps are mostly too small, by up to about 0.3 eV in cubic III–V compounds, 0.5 in cubic II–VI ones and 0.9 in ZnO, so it can close a narrow gap that is really open. Against the centre of the top levels in cells of 256 atoms, in r²SCAN without spin–orbit coupling, an alloy's valence edge was mostly within 0.04 eV, but up to 0.12 too low in alloys of very unlike anions, whose highest, partly localised level lay up to 0.18 above it. The small cell also mixes the valleys, so the conduction edge can lie 0.3 eV above the cell's lowest level, and is then uncertain by about 0.1.", "definition": "A barrier is the step in energy that a carrier meets in passing from the first layer into the second, as the mean of the superlattice's two interfaces. For electrons it is the second layer's conduction edge less the first's, and for holes the first layer's valence edge less the second's.", "barriers_eV": {"HSE06": {"electrons": 0.148, "holes": -0.098}, "HSE06 with spin–orbit coupling": {"electrons": 0.148, "holes": -0.134}}, "alignment_as_calculated": "of type II, with electrons in the first layer and holes in the second, whose edges lie 0.71 eV apart, though its smaller barrier is near enough to zero for the method's error to change the type", "first_layer": {"material": "Si0.3125Ge0.6875", "cell": "one special quasirandom structure of 32 atoms", "unstrained_a_by_Vegards_law_A": 5.582, "mean_strain_in_plane_percent": 0.61, "strain_along_growth_axis_percent": -0.7, "mean_tensile_stress_in_plane_GPa": 1.1, "mean_bond_lengths_A": {"Ge–Ge": 2.446, "Si–Ge": 2.407, "Si–Si": 2.369}, "band_gap_eV": {"HSE06": 0.895, "HSE06 with spin–orbit coupling": 0.844}, "HSE06_valleys_above_conduction_edge_eV": {"Δ": [0.15, 0.15, 0.0], "X": [0.25, 0.25, 0.1], "L": [0.22, 0.23, 0.23, 0.24], "Γ": [0.88]}, "splitting_of_top_two_valence_bands_from_its_parents_under_this_strain_eV": 0.059, "small_cells_own_highest_level_above_the_valence_edge_eV": 0.003, "structure_before_relaxing": {"cell_A": [[7.942, 0.0, 0.0], [0.0, 7.942, 0.0], [0.0, 0.0, 11.1]], "symbols": ["Si", "Si", "Ge", "Ge", "Si", "Ge", "Si", "Si", "Si", "Ge", "Ge", "Ge", "Ge", "Ge", "Si", "Ge", "Ge", "Ge", "Ge", "Si", "Ge", "Ge", "Ge", "Ge", "Ge", "Ge", "Ge", "Ge", "Ge", "Ge", "Si", "Si"], "positions_A": [[0.0, 0.0, 0.694], [1.986, 0.0, 2.081], [1.986, 1.986, 3.469], [0.0, 1.986, 4.856], [0.0, 0.0, 6.244], [1.986, 0.0, 7.632], [1.986, 1.986, 9.019], [0.0, 1.986, 10.407], [0.0, 3.971, 0.694], [1.986, 3.971, 2.081], [1.986, 5.957, 3.469], [0.0, 5.957, 4.856], [0.0, 3.971, 6.244], [1.986, 3.971, 7.632], [1.986, 5.957, 9.019], [0.0, 5.957, 10.407], [3.971, 0.0, 0.694], [5.957, 0.0, 2.081], [5.957, 1.986, 3.469], [3.971, 1.986, 4.856], [3.971, 0.0, 6.244], [5.957, 0.0, 7.632], [5.957, 1.986, 9.019], [3.971, 1.986, 10.407], [3.971, 3.971, 0.694], [5.957, 3.971, 2.081], [5.957, 5.957, 3.469], [3.971, 5.957, 4.856], [3.971, 3.971, 6.244], [5.957, 3.971, 7.632], [5.957, 5.957, 9.019], [3.971, 5.957, 10.407]]}, "structure_after_relaxing": {"cell_A": [[7.942, 0.0, 0.0], [0.0, 7.942, 0.0], [0.0, 0.0, 11.086]], "symbols": ["Si", "Si", "Ge", "Ge", "Si", "Ge", "Si", "Si", "Si", "Ge", "Ge", "Ge", "Ge", "Ge", "Si", "Ge", "Ge", "Ge", "Ge", "Si", "Ge", "Ge", "Ge", "Ge", "Ge", "Ge", "Ge", "Ge", "Ge", "Ge", "Si", "Si"], "positions_A": [[0.03, 0.025, 0.681], [1.963, 0.001, 2.045], [2.005, 1.954, 3.453], [0.004, 1.956, 4.88], [0.004, -0.007, 6.262], [1.958, 0.003, 7.656], [1.95, 1.981, 9.034], [0.031, 1.982, 10.419], [0.006, 3.945, 0.66], [1.959, 3.97, 2.05], [1.969, 5.988, 3.427], [0.009, 5.989, 4.874], [0.008, 3.98, 6.256], [1.985, 3.968, 7.679], [2.003, 5.961, 9.028], [0.006, 5.96, 10.399], [3.941, -0.031, 0.675], [5.981, 0.006, 2.039], [5.937, 1.981, 3.476], [3.966, 1.981, 4.844], [3.966, 0.027, 6.237], [5.982, -0.024, 7.633], [5.994, 1.977, 9.04], [3.941, 1.977, 10.37], [3.967, 4.001, 0.652], [5.985, 3.965, 2.045], [5.974, 5.961, 3.451], [3.962, 5.962, 4.835], [3.96, 3.945, 6.23], [5.954, 3.995, 7.655], [5.94, 5.965, 9.033], [3.967, 5.965, 10.35]]}}, "second_layer": {"material": "Si0.125Ge0.875", "cell": "one special quasirandom structure of 32 atoms", "unstrained_a_by_Vegards_law_A": 5.623, "mean_strain_in_plane_percent": -0.12, "strain_along_growth_axis_percent": 0.02, "mean_tensile_stress_in_plane_GPa": -0.1, "mean_bond_lengths_A": {"Ge–Ge": 2.443, "Si–Ge": 2.405, "Si–Si": 2.369}, "band_gap_eV": {"HSE06": 0.945, "HSE06 with spin–orbit coupling": 0.858}, "HSE06_valleys_above_conduction_edge_eV": {"L": [0.02, 0.0, 0.01, 0.01], "Δ": [0.08, 0.08, 0.08], "X": [0.24, 0.2, 0.2], "Γ": [0.34]}, "splitting_of_top_two_valence_bands_from_its_parents_under_this_strain_eV": 0.012, "small_cells_own_highest_level_above_the_valence_edge_eV": -0.0, "structure_before_relaxing": {"cell_A": [[7.942, 0.0, 0.0], [0.0, 7.942, 0.0], [0.0, 0.0, 11.259]], "symbols": ["Si", "Si", "Ge", "Ge", "Ge", "Ge", "Ge", "Ge", "Ge", "Ge", "Ge", "Ge", "Ge", "Ge", "Ge", "Ge", "Ge", "Ge", "Ge", "Si", "Ge", "Ge", "Ge", "Si", "Ge", "Ge", "Ge", "Ge", "Ge", "Ge", "Ge", "Ge"], "positions_A": [[0.0, 0.0, 0.704], [1.986, 0.0, 2.111], [1.986, 1.986, 3.518], [0.0, 1.986, 4.926], [0.0, 0.0, 6.333], [1.986, 0.0, 7.741], [1.986, 1.986, 9.148], [0.0, 1.986, 10.555], [0.0, 3.971, 0.704], [1.986, 3.971, 2.111], [1.986, 5.957, 3.518], [0.0, 5.957, 4.926], [0.0, 3.971, 6.333], [1.986, 3.971, 7.741], [1.986, 5.957, 9.148], [0.0, 5.957, 10.555], [3.971, 0.0, 0.704], [5.957, 0.0, 2.111], [5.957, 1.986, 3.518], [3.971, 1.986, 4.926], [3.971, 0.0, 6.333], [5.957, 0.0, 7.741], [5.957, 1.986, 9.148], [3.971, 1.986, 10.555], [3.971, 3.971, 0.704], [5.957, 3.971, 2.111], [5.957, 5.957, 3.518], [3.971, 5.957, 4.926], [3.971, 3.971, 6.333], [5.957, 3.971, 7.741], [5.957, 5.957, 9.148], [3.971, 5.957, 10.555]]}, "structure_after_relaxing": {"cell_A": [[7.942, 0.0, 0.0], [0.0, 7.942, 0.0], [0.0, 0.0, 11.248]], "symbols": ["Si", "Si", "Ge", "Ge", "Ge", "Ge", "Ge", "Ge", "Ge", "Ge", "Ge", "Ge", "Ge", "Ge", "Ge", "Ge", "Ge", "Ge", "Ge", "Si", "Ge", "Ge", "Ge", "Si", "Ge", "Ge", "Ge", "Ge", "Ge", "Ge", "Ge", "Ge"], "positions_A": [[0.026, 0.006, 0.73], [1.968, 0.008, 2.088], [2.008, 1.954, 3.508], [0.004, 1.982, 4.915], [-0.0, 0.006, 6.334], [1.994, 0.009, 7.733], [2.01, 1.981, 9.168], [0.005, 1.955, 10.573], [0.0, 3.966, 0.71], [1.994, 3.962, 2.109], [1.985, 5.987, 3.479], [0.004, 5.961, 4.916], [0.004, 3.966, 6.328], [1.99, 3.962, 7.739], [1.987, 5.961, 9.138], [0.005, 5.987, 10.574], [3.944, 0.027, 0.704], [5.976, 0.009, 2.087], [5.933, 1.98, 3.532], [3.966, 1.977, 4.908], [3.971, 0.028, 6.304], [5.947, 0.009, 7.733], [5.934, 1.977, 9.174], [3.968, 1.98, 10.552], [3.97, 3.944, 0.68], [5.948, 3.962, 2.11], [5.956, 5.962, 3.503], [3.966, 5.966, 4.908], [3.966, 3.944, 6.297], [5.951, 3.962, 7.739], [5.957, 5.965, 9.144], [3.968, 5.962, 10.55]]}}, "superlattice_before_relaxing": {"cell_A": [[7.942, 0.0, 0.0], [0.0, 7.942, 0.0], [0.0, 0.0, 33.5]], "symbols": ["Si", "Si", "Ge", "Ge", "Si", "Ge", "Si", "Si", "Si", "Ge", "Ge", "Ge", "Ge", "Ge", "Si", "Ge", "Ge", "Ge", "Ge", "Si", "Ge", "Ge", "Ge", "Ge", "Ge", "Ge", "Ge", "Ge", "Ge", "Ge", "Si", "Si", "Si", "Si", "Ge", "Ge", "Si", "Ge", "Ge", "Ge", "Ge", "Ge", "Ge", "Si", "Ge", "Ge", "Ge", "Ge", "Si", "Si", "Ge", "Ge", "Ge", "Ge", "Ge", "Ge", "Ge", "Ge", "Ge", "Ge", "Ge", "Ge", "Ge", "Ge", "Ge", "Ge", "Ge", "Si", "Ge", "Ge", "Ge", "Si", "Ge", "Ge", "Ge", "Ge", "Ge", "Ge", "Ge", "Ge", "Si", "Si", "Ge", "Ge", "Ge", "Ge", "Ge", "Ge", "Ge", "Ge", "Ge", "Si", "Ge", "Ge", "Ge", "Ge"], "positions_A": [[0.03, 0.025, 0.681], [1.963, 0.001, 2.045], [2.005, 1.954, 3.453], [0.004, 1.956, 4.88], [0.004, 7.936, 6.262], [1.958, 0.003, 7.656], [1.95, 1.981, 9.034], [0.031, 1.982, 10.419], [0.006, 3.945, 0.66], [1.959, 3.97, 2.05], [1.969, 5.988, 3.427], [0.009, 5.989, 4.874], [0.008, 3.98, 6.256], [1.985, 3.968, 7.679], [2.003, 5.961, 9.028], [0.006, 5.96, 10.399], [3.941, 7.912, 0.675], [5.981, 0.006, 2.039], [5.937, 1.981, 3.476], [3.966, 1.981, 4.844], [3.966, 0.027, 6.237], [5.982, 7.918, 7.633], [5.994, 1.977, 9.04], [3.941, 1.977, 10.37], [3.967, 4.001, 0.652], [5.985, 3.965, 2.045], [5.974, 5.961, 3.451], [3.962, 5.962, 4.835], [3.96, 3.945, 6.23], [5.954, 3.995, 7.655], [5.94, 5.965, 9.033], [3.967, 5.965, 10.35], [0.03, 0.025, 11.767], [1.963, 0.001, 13.13], [2.005, 1.954, 14.538], [0.004, 1.956, 15.965], [0.006, 3.945, 11.746], [1.959, 3.97, 13.136], [1.969, 5.988, 14.513], [0.009, 5.989, 15.959], [3.941, 7.912, 11.761], [5.981, 0.006, 13.125], [5.937, 1.981, 14.562], [3.966, 1.981, 15.93], [3.967, 4.001, 11.738], [5.985, 3.965, 13.13], [5.974, 5.961, 14.536], [3.962, 5.962, 15.921], [0.026, 0.006, 17.359], [1.968, 0.008, 18.716], [2.008, 1.954, 20.137], [0.004, 1.982, 21.543], [7.942, 0.006, 22.962], [1.994, 0.009, 24.362], [2.01, 1.981, 25.796], [0.005, 1.955, 27.202], [0.0, 3.966, 17.338], [1.994, 3.962, 18.738], [1.985, 5.987, 20.108], [0.004, 5.961, 21.544], [0.004, 3.966, 22.957], [1.99, 3.962, 24.367], [1.987, 5.961, 25.766], [0.005, 5.987, 27.202], [3.944, 0.027, 17.332], [5.976, 0.009, 18.715], [5.933, 1.98, 20.16], [3.966, 1.977, 21.536], [3.971, 0.028, 22.932], [5.947, 0.009, 24.361], [5.934, 1.977, 25.803], [3.968, 1.98, 27.18], [3.97, 3.944, 17.308], [5.948, 3.962, 18.738], [5.956, 5.962, 20.131], [3.966, 5.966, 21.536], [3.966, 3.944, 22.925], [5.951, 3.962, 24.367], [5.957, 5.965, 25.773], [3.968, 5.962, 27.179], [0.026, 0.006, 28.606], [1.968, 0.008, 29.964], [2.008, 1.954, 31.385], [0.004, 1.982, 32.791], [0.0, 3.966, 28.586], [1.994, 3.962, 29.985], [1.985, 5.987, 31.355], [0.004, 5.961, 32.792], [3.944, 0.027, 28.58], [5.976, 0.009, 29.963], [5.933, 1.98, 31.408], [3.966, 1.977, 32.784], [3.97, 3.944, 28.556], [5.948, 3.962, 29.986], [5.956, 5.962, 31.379], [3.966, 5.966, 32.784]]}, "superlattice_after_relaxing": {"cell_A": [[7.942, 0.0, 0.0], [0.0, 7.942, 0.0], [0.0, 0.0, 33.5]], "symbols": ["Si", "Si", "Ge", "Ge", "Si", "Ge", "Si", "Si", "Si", "Ge", "Ge", "Ge", "Ge", "Ge", "Si", "Ge", "Ge", "Ge", "Ge", "Si", "Ge", "Ge", "Ge", "Ge", "Ge", "Ge", "Ge", "Ge", "Ge", "Ge", "Si", "Si", "Si", "Si", "Ge", "Ge", "Si", "Ge", "Ge", "Ge", "Ge", "Ge", "Ge", "Si", "Ge", "Ge", "Ge", "Ge", "Si", "Si", "Ge", "Ge", "Ge", "Ge", "Ge", "Ge", "Ge", "Ge", "Ge", "Ge", "Ge", "Ge", "Ge", "Ge", "Ge", "Ge", "Ge", "Si", "Ge", "Ge", "Ge", "Si", "Ge", "Ge", "Ge", "Ge", "Ge", "Ge", "Ge", "Ge", "Si", "Si", "Ge", "Ge", "Ge", "Ge", "Ge", "Ge", "Ge", "Ge", "Ge", "Si", "Ge", "Ge", "Ge", "Ge"], "positions_A": [[0.026, 0.007, 0.701], [1.968, 0.014, 2.045], [1.998, 1.955, 3.464], [0.002, 1.956, 4.89], [0.003, 7.93, 6.259], [1.956, 0.002, 7.657], [1.948, 1.982, 9.035], [0.03, 1.983, 10.419], [0.007, 3.965, 0.667], [1.962, 3.958, 2.047], [1.98, 5.987, 3.414], [0.01, 5.988, 4.856], [0.008, 3.985, 6.255], [1.984, 3.968, 7.681], [2.004, 5.96, 9.029], [0.004, 5.959, 10.396], [3.942, 7.974, 0.668], [5.974, 0.011, 2.046], [5.941, 1.984, 3.482], [3.966, 1.982, 4.846], [3.965, 0.028, 6.239], [5.982, 7.916, 7.633], [5.994, 1.977, 9.039], [3.941, 1.977, 10.373], [3.962, 3.941, 0.631], [5.978, 3.961, 2.037], [5.959, 5.958, 3.447], [3.958, 5.96, 4.841], [3.959, 3.943, 6.234], [5.954, 3.996, 7.655], [5.938, 5.964, 9.033], [3.968, 5.965, 10.348], [0.031, 0.024, 11.76], [1.96, -0.003, 13.125], [2.006, 1.953, 14.523], [0.013, 1.947, 15.954], [0.003, 3.946, 11.745], [1.956, 3.974, 13.133], [1.96, 5.989, 14.518], [0.009, 5.993, 15.986], [3.94, 7.908, 11.76], [5.984, 0.004, 13.118], [5.938, 1.972, 14.561], [3.961, 1.974, 15.919], [3.969, 4.004, 11.741], [5.988, 3.966, 13.138], [5.983, 5.968, 14.542], [3.963, 5.969, 15.911], [0.028, 0.012, 17.376], [1.973, 0.011, 18.72], [2.014, 1.954, 20.14], [0.004, 1.983, 21.54], [7.942, 0.006, 22.96], [1.996, 0.01, 24.362], [2.012, 1.982, 25.799], [0.004, 1.956, 27.199], [0.008, 3.958, 17.342], [2.0, 3.96, 18.739], [1.988, 5.987, 20.106], [0.004, 5.96, 21.54], [0.005, 3.966, 22.956], [1.992, 3.962, 24.368], [1.989, 5.96, 25.768], [0.004, 5.987, 27.2], [3.943, 0.027, 17.326], [5.972, 0.012, 18.717], [5.928, 1.983, 20.16], [3.968, 1.979, 21.541], [3.972, 0.028, 22.932], [5.947, 0.009, 24.362], [5.932, 1.977, 25.803], [3.969, 1.981, 27.186], [3.964, 3.945, 17.289], [5.943, 3.959, 18.726], [5.954, 5.959, 20.125], [3.967, 5.965, 21.536], [3.967, 3.945, 22.927], [5.952, 3.963, 24.368], [5.956, 5.965, 25.773], [3.969, 5.961, 27.185], [0.026, 0.006, 28.599], [1.96, 0.009, 29.959], [1.998, 1.952, 31.378], [0.011, 1.976, 32.819], [-0.003, 3.966, 28.583], [1.986, 3.962, 29.984], [1.973, 5.99, 31.35], [0.012, 5.967, 32.823], [3.945, 0.027, 28.586], [5.985, 0.009, 29.962], [5.944, 1.972, 31.415], [3.961, 1.971, 32.761], [3.974, 3.944, 28.567], [5.956, 3.962, 29.999], [5.969, 5.97, 31.387], [3.96, 5.973, 32.762]]}, "run_times": ["r²SCAN+rVV10 relaxation of a strained layer in VASP, 2 runs (32 atoms): 2,277 to 2,492 s each on 16 vCPUs (AMD EPYC).", "r²SCAN and HSE06 levels of a strained layer in VASP, 2 runs (32 atoms): 1,834 to 3,438 s each on 16 vCPUs (AMD EPYC, Intel Xeon).", "r²SCAN levels of a strained layer, without and with spin–orbit coupling, in VASP, 2 runs (32 atoms): 683 to 1,160 s each on 16 vCPUs (AMD EPYC).", "r²SCAN relaxation of the superlattice in VASP (96 atoms): 1,165 s on 60 vCPUs (AMD EPYC)."]}